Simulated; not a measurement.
{"formula": "CdGaON", "space_group": "Pca2_1", "property": "point defect", "of": {"defect": "Ga on Cd's site"}, "method": {"name": "r²SCAN supercell at one k-point, searched from several starting structures in PBEsol, corrected for its size, and set against HSE06's band edges", "program": "VASP 6.6.1, with our DFT code for the band edges and the permittivity, and pydefect 0.10.1 for the correction"}, "notes": ["Charges from +1 to −1 were calculated, in a supercell of 64 atoms whose images lie 10.5 Å apart. There, at one mean-value k-point, away from Γ, VASP relaxed ten defect structures with PBEsol, and then, with r²SCAN, the best at each charge that the defect held. A relaxation stops, often at its first step in the second functional, once it is predicted to gain under 4 meV more in the first or 8 meV in the second, and that gain is counted. One that runs out of steps may have up to 50 meV left. The size correction (after Kumagai and Oba) uses a static permittivity of 10.1 to 12.8 by axis.", "Only the nearest neighbours are listed, so longer bonds may be left out.", "The remaining notes are on the crystal's structure and ground state.", "The gap of an oxide of Zn, Cd, In or tetravalent Sn in r²SCAN is often half the real one."], "caution": "Some of these results are doubtful; see the notes after them.", "structure": {"cell": {"a": 5.803, "b": 6.92, "c": 5.347}, "sites": [["Cd", "4a", 0.0711, 0.1448, 0], ["Ga", "4a", 0.0909, 0.6051, 0.0097], ["O", "4a", 0.0479, 0.1516, 0.4268], ["N", "4a", 0.1042, 0.5937, 0.3694]], "relaxed_in": "r²SCAN", "starting_structure": "a calculated one from the Open Quantum Materials Database"}, "values": {"host_band_gap_eV": 1.65, "stable_charges": [1, 0], "transition_levels": [{"charges": "+1/0", "above_valence_band_eV": 1.63, "below_conduction_band_eV": 0.02, "kind": "shallow donor"}], "formation_energy_with_fermi_level_at_valence_band_top_eV": {"+1": -1.71, "0": -0.07}, "formation_energy_with_fermi_level_in_mid_gap_eV": -0.88, "growth_for_these_energies": {"chemical_potentials_from_elements_at_0_K_eV": {"Ga": -1.31, "Cd": 0.0}, "in_equilibrium_with": ["the phases into which the crystal would decompose, in its place", "elemental Cd", "solid GaN from the Materials Project"]}}, "ground_state": {"method": "r²SCAN", "program": "our DFT code", "energy_above_hull_meV_per_atom": 51, "magnetic_order": "none"}, "notes_on_the_results": {"notes": ["Aligned by the mean electrostatic potential, HSE06's valence-band top lies 0.55 eV below r²SCAN's, and its conduction-band bottom 0.23 eV above r²SCAN's, whose gap is 0.87 eV with the supercell's settings. Unless it is said below, a deep level stays put while those edges move, so its depth changes by that edge's shift.", "The level (+1/0) is shallow: no deeper state of its electron was found by a search that began in PBEsol, and a hydrogen-like model with a calculated band mass of 0.16 free-electron masses binds it by roughly 0.017 eV.", "At a charge of +1, it has 3 O at 1.93 Å and 1 N at 1.96 Å, where Cd had 1 N at 2.19 Å and 3 O at 2.20 to 2.29 Å.", "By these energies the crystal can't form from N₂ and O₂ at 1000 K and 1 bar (−1.03 eV for N and −1.10 eV for O), so, of the growths that its competing phases allow, the one that needs the least of those gases is taken, whether or not it is the best. These energies put the crystal 48 meV per atom above its competing phases of other formulas, so it is taken as level with them, which narrows the chemical potentials' range or fixes them.", "At a charge of −1 the extra electrons spread widely from each of the search's usual starting structures that settled in PBEsol, whose conduction band lies too low. So four distorted starting structures were relaxed again at a k-point where that band lies 0.99 eV higher. None gave a settled structure with those electrons localised in the gap. A DX centre isn't ruled out.", "When neutral it costs about nothing, so it mixes freely with the host."], "on_the_method": {"known_error": "This sort of defect wasn't checked systematically, but donors' levels deeper than 0.1 eV were 0.4 eV from measured ones on average, and anion vacancies' 0.6 eV; formation energies were 0.5 eV off for Schottky and Frenkel pairs, nearly all in halides, and a like calculation of neutral oxygen vacancies was 0.8 eV off."}}, "run_times": {"this_property": ["Our DFT code, r²SCAN single point (16 atoms, 48 k-points): 13 s on 4 vCPUs (Intel Xeon 6975P-C).", "Our DFT code, HSE06 single point (16 atoms, 90 k-points): 99 s on 16 vCPUs (AMD EPYC).", "Our DFT code, r²SCAN single point with band energies (16 atoms, 108 k-points, bands at 4 k-points): 3 s on one H100 GPU.", "Our DFT code, r²SCAN DFPT Γ-point phonons, permittivity and Born charges with their ground state (16 atoms, 120 k-points, 1,188-point k-mesh for the density and further k-points of its own for the field's response): 8.2 min on 16 vCPUs (AMD EPYC).", "pydefect, finite-size charge corrections, 9 runs: 2 to 3 s each on 4 vCPUs, summing to 25 s.", "Its runs, timed or not, include those on the perfect crystal, and any on an element, but not those behind its hull of competing phases."]}}